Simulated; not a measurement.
{"formula": "CsRbTiF6", "space_group": "P312", "property": "electric field gradients and quadrupole couplings", "method": {"name": "r²SCAN", "program": "dft", "known_error": "In our tests on 74 crystals, 83 quadrupole couplings of various elements lay typically 10% from the measured ones, and within 25% four times in five, though small ones can be far off."}, "notes": ["The gradients are for atoms at rest. Vzz is the tensor's principal value of largest size. A coupling is the size of eQVzz/h, for the isotope's tabulated quadrupole moment Q (Stone, IAEA, INDC(NDS)-0833, 2021).", "The remaining notes are on the crystal's structure and ground state.", "The gap of a halide in r²SCAN is typically 25 to 35% too narrow, by our tests."], "values": {"sites": {"Cs": {"Vzz_1e21_V_per_m2": 1.04, "asymmetry": 0.0, "isotope": "133Cs", "quadrupole_coupling_size_MHz": 0.086, "highest_NQR_line_MHz": 0.018}, "Rb": {"Vzz_1e21_V_per_m2": 6.71, "asymmetry": 0.0, "isotope": "87Rb", "quadrupole_coupling_size_MHz": 21.7, "highest_NQR_line_MHz": 10.8}, "Ti": {"Vzz_1e21_V_per_m2": 0.52, "asymmetry": 0.0, "Vzz_axis": "along c", "isotope": "49Ti", "quadrupole_coupling_size_MHz": 3.13, "highest_NQR_line_MHz": 0.671}, "F": {"Vzz_1e21_V_per_m2": 4.71, "asymmetry": 0.15}}}, "structure": {"cell": {"a": 6.476, "c": 5.577}, "sites": [["Cs", "1a", 0, 0, 0], ["Rb", "1d", "1/3", "2/3", 0.5], ["Ti", "1f", "2/3", "1/3", 0.5], ["F", "6l", 0.4275, 0.0956, 0.6917]], "relaxed_in": "r²SCAN", "starting_structure": "a calculated one from the Alexandria database"}, "ground_state": {"method": "r²SCAN", "program": "dft", "energy_above_hull_meV_per_atom": 62, "magnetic_order": "none"}, "run_times": {"this_property": ["r²SCAN single point with electric field gradients (9 atoms, 252 k-points): 18 s on 4 vCPUs (Intel Xeon)."]}}